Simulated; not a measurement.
{"formula": "LiSrInAs2", "space_group": "C2/m", "property": "Bader charges", "method": {"name": "r²SCAN+rVV10, with Bader's analysis of the density", "program": "our DFT code", "known_error": "In our tests on over 100 crystals, our DFT code's and VASP's mean charges of an element differed by 0.01 e in the median, and by about 0.3 e at most, in perchlorates, where our DFT code's match a calculation with all the electrons."}, "notes": ["Sites are numbered by element in the order of the structure's list, and are given only where an element's atoms differ by 0.05 e or more.", "A Bader charge is not an oxidation state: in a salt it's usually smaller, and in an alloy it also counts how the atoms share the space.", "Our own script averages the atoms' charges, and gives any maximum of the density on a bond between two like atoms of a non-metal or metalloid to those atoms."], "caution": "The crystal's structure or ground state is in some doubt; see the notes after the results.", "values": {"mean_charges_e": {"Li": 0.86, "Sr": 1.47, "In": 0.66, "As": -1.49}, "charges_of_unlike_sites_e": {"As1": -1.42, "As2": -1.57}, "mean_basin_volumes_Å3": {"Li": 3.5, "Sr": 22.3, "In": 24.1, "As": 39.8}}, "structure": {"cell": {"a": 13.321, "b": 4.331, "c": 9.073, "beta": 98.43}, "sites": [["Li", "4i", 0.1761, 0, 0.0601], ["Sr", "4i", 0.1653, 0, 0.6813], ["In", "4i", 0.4388, 0, 0.8121], ["As", "4i", 0.1373, 0, 0.3386], ["As", "4i", 0.3685, 0, 0.0841]], "relaxed_in": "r²SCAN+rVV10", "starting_structure": "a calculated one from the Alexandria database"}, "ground_state": {"method": "r²SCAN+rVV10", "program": "our DFT code", "energy_above_hull_meV_per_atom": 81, "magnetic_order": "none"}, "notes_on_the_results": {"notes": ["The remaining notes are on the crystal's structure and ground state.", "The crystal lies 81 meV per atom above another structure of this formula, one from our own calculations in space group P3m1.", "At its size, the gap in r²SCAN+rVV10 is typically 20 to 40% too narrow, by our tests, and can be under half the real one."]}, "run_times": {"this_property": ["Our DFT code, r²SCAN+rVV10 single point with Bader charges (10 atoms, 162 k-points): 10 s on 16 vCPUs (Intel Xeon)."]}}